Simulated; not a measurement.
{"what": "The passage of one Cr atom through graphene with a six-atom hole (one ring).", "series": ["Metals through graphene with a six-atom hole (one ring) (the metal changes)", "Cr through openings in graphene (the opening changes)", "Cr through sheets with a six-atom hole (one ring) (the sheet changes)"], "method": "Plane-wave PAW DFT in our DFT code, with a smooth cutoff about 480 eV, Gaussian smearing of 0.05 eV, a dipole correction and a search for lower electronic states at each minimum and top. Structures, and every value that names no other method, are from r²SCAN+rVV10 on a shifted 2×2 k-mesh, at its own lattice constant. The values of HSE06+rVV10, rev-vdW-DF2, RPBE are single points at those structures, and not their own minima or saddles. HSE06's rVV10 has our DFT code's own fitted damping. RPBE has no dispersion. Each value under energies includes the change that r²SCAN+rVV10 gave on a shifted 4×4 k-mesh. The periodic cell is neutral, with one guest, and the sheet free-standing, with no substrate, metal film or field. Energies are static, with no zero-point or thermal terms, and with collinear spin and no spin–orbit coupling.", "search": "The learned potential PET-MAD-S 1.6 proposed the structures: it dropped the atom on up to ten spots of each face (or of one, where they're alike) and put it at 16 random places in the sheet, all within 3.4 Å of the defect's middle. The minima and tops given here were then relaxed in r²SCAN+rVV10, with every atom free and the cell fixed, the tops by a climbing elastic band. The atom was also dropped into the widest channel in r²SCAN+rVV10 itself. The path is the lowest over all those hops, which may be joined through copies by symmetry. Hops that looked far lower than the highest weren't climbed. No path was tried on which the atom stays behind in place of one of the sheet's, so a lower route may exist.", "lab_check": "The barriers are unchecked, as we found no measured one for a metal's passage through a known opening. Against related measurements, mostly on supported sheets or bulk crystals, r²SCAN+rVV10 missed two of our marks. Taking a top under the free atom's energy plus 0.3 eV as passable, it gave 4 of 5 reported outcomes (3 of them inferred with DFT's help), but not the only one that was blocked, Au at bilayer silica. For K on graphene it gave a binding 46% (0.46 eV) stronger, and a height just over 7% lower, than those on graphite, against marks of 25% and 7%. It met our marks on 6 bond lengths in graphene's holes (1.2% off on average; 4 are EXAFS fits of N-doped carbon powders) and on adatoms' sites and magnetism (5 of 6 right, but not Co's site).", "known_errors": "The search can miss a lower path or minimum. A second one, with other random starts and twice the effort, moved 5 of 58 random cases' barriers by over 0.1 eV: one down by 0.4 eV (53%), and four up by 8 to 14%. Another learned potential led DFT to a barrier over 0.1 eV lower in 2 of 27 (by 4 to 5%), and to such a deeper minimum in 1 of 28 (by 7% of its binding). Cells about twice as large moved 10 barriers by 0.05 eV on average (1.5% of their mean, but 45% of the smallest), and their binding energies by up to 7%, though the cases that depend most on the k-mesh weren't among them. In 4 cases VASP, on the same structures, differed by up to 0.02 eV in the barrier (at most 8%) and up to 0.13 eV in the binding energy (29% of that one).", "definitions": "A minimum counts if the guest has pulled none of the sheet's atoms from its place and lies within 4.2 Å of the defect's axis, or else only where no other was found. A landing is the lowest such one that an atom dropped from that side relaxed into, which can lie within the sheet, or at which the proposed paths stopped at over 0.5 Å from the middle on that side, if the way from there has the same top. A barrier is the path's top over that landing, so it leaves out the energy to get away again afterwards. The binding energy is the free atom's and the empty sheet's, less that of the deepest minimum that counts, which needn't lie on the path. A height is over the sheet's middle plane, as that lies about the atom. The solid metal is antiferromagnetic bcc Cr.", "empty_sheet": {"cell": "C66", "unstrained_lattice_constant_A": 2.455, "faces_are_alike": true, "widest_straight_channel_radius_to_the_nuclei_A": 2.92, "buckling_A": 0.0, "cell_moment_muB": {"r²SCAN+rVV10": 0.0, "HSE06+rVV10": 0.0, "rev-vdW-DF2": 0.0, "RPBE": 0.0}, "work_function_of_the_upper_face_eV": 4.36, "about": "This is the lowest form that was found from starts near the plain cut. One whose atoms have hopped to other sites could be lower.", "largest_move_as_the_opening_relaxed_A": 0.09}, "free_atom_moment_muB": {"r²SCAN+rVV10": 6.0, "HSE06+rVV10": 6.0, "rev-vdW-DF2": 6.0, "RPBE": 6.0}, "outcome": "From above the atom relaxes as far as it does from below, so no barrier was found on the way in. What holds it back is the depth of its minimum. In r²SCAN+rVV10 the opening holds the atom 5.6 eV more tightly than the perfect sheet does, so getting away costs more than passing.", "energies": {"barrier_from_above_eV": {"r²SCAN+rVV10": 0.0}, "binding_energy_eV": {"r²SCAN+rVV10": 6.0, "HSE06+rVV10": 5.96, "rev-vdW-DF2": 6.81, "RPBE": 6.23}, "deepest_minimum_over_the_solid_metal_eV": {"r²SCAN+rVV10": -2.25}, "deepest_minimum_over_an_adatom_on_the_perfect_sheet_eV": {"r²SCAN+rVV10": -5.58, "HSE06+rVV10": -5.7, "rev-vdW-DF2": -6.4, "RPBE": -6.27}}, "agreement": {"binding_energy": "The 4 functionals span 0.85 eV (14% of r²SCAN+rVV10's value), and agree on the sign."}, "landing_from_above": {"height_A": -0.0, "nearest_neighbours_A": {"C": [1.97]}, "guest_hirshfeld_moment_muB": 3.75, "guest_bader_charge_e": 1.16, "largest_move_of_a_sheet_atom_A": 0.2, "cell_moment_muB": {"r²SCAN+rVV10": 2.0, "HSE06+rVV10": 2.0, "rev-vdW-DF2": 2.0, "RPBE": 2.0}, "about_the_moments": "On the finer k-mesh r²SCAN+rVV10 gives the cell 2.66 μB, so these moments, and the splitting of any levels, come partly from the coarser one.", "work_function_of_the_upper_face_eV": 4.89}, "structures": {"about": "Cartesian positions in Å, from r²SCAN+rVV10, of the guest and of 24 of the sheet's atoms about its way.", "cell": [[14.728, 0.0, 0.0], [-7.364, 12.755, 0.0], [0.0, 0.0, 14.0]], "empty": ["C -1.22 3.55 0.00", "C 0.00 2.92 0.00", "C -1.23 4.97 0.00", "C 2.46 -2.83 0.00", "C 2.53 -1.46 0.00", "C 2.53 1.46 0.00", "C 3.68 0.71 0.00", "C 1.22 3.55 0.00", "C 2.46 2.83 0.00", "C 1.23 4.97 0.00", "C 3.68 -0.71 0.00", "C -3.69 -3.55 0.00", "C -4.92 -1.42 0.00", "C -4.92 1.42 0.00", "C -3.68 0.71 0.00", "C -2.46 -2.83 0.00", "C -1.22 -3.55 0.00", "C -3.68 -0.71 0.00", "C -2.53 -1.46 0.00", "C -2.53 1.46 0.00", "C -3.69 3.55 0.00", "C -2.46 2.83 0.00", "C 0.00 -2.92 0.00", "C 1.22 -3.55 0.00"], "landing_from_above": ["Cr -0.77 0.44 0.00", "C -1.22 3.51 0.01", "C -0.04 2.72 0.00", "C -1.23 4.94 0.00", "C 2.46 -2.84 -0.01", "C 2.54 -1.46 -0.01", "C 2.51 1.44 -0.01", "C 3.68 0.71 -0.01", "C 1.16 3.49 0.00", "C 2.43 2.81 -0.01", "C 1.20 4.93 0.00", "C 3.69 -0.72 -0.01", "C -3.66 -3.51 0.00", "C -4.89 -1.41 0.01", "C -4.92 1.43 0.01", "C -3.69 0.73 0.01", "C -2.44 -2.75 0.00", "C -1.22 -3.51 -0.01", "C -3.65 -0.70 0.01", "C -2.38 -1.32 0.00", "C -2.47 1.43 0.01", "C -3.70 3.55 0.01", "C -2.48 2.83 0.01", "C 0.01 -2.90 -0.01", "C 1.23 -3.54 -0.01"]}, "run_times": ["relaxation with r²SCAN+rVV10 in our DFT code (2 atoms): 4 s on 8 vCPUs (AMD EPYC).", "starting structures, relaxed by the learned potential PET-MAD-S 1.6 (66 atoms): 50 s on 4 vCPUs (AMD EPYC).", "r²SCAN+rVV10 relaxations in our DFT code, with searches for lower electronic states, 23 runs (66 to 67 atoms): 136 to 1,225 s each on 16 vCPUs (AMD EPYC, Intel Xeon).", "a search for resting places and paths, by the learned potential PET-MAD-S 1.6 (67 atoms): 148 s on 8 vCPUs (AMD EPYC).", "single points in our DFT code, with searches for lower electronic states, by r²SCAN+rVV10, rev-vdW-DF2, RPBE, 3 runs (1 to 67 atoms): 35 to 810 s each on 16 vCPUs (AMD EPYC).", "HSE06+rVV10 single point in our DFT code, started from r²SCAN+rVV10's, with searches for lower electronic states, 3 runs (1 to 67 atoms): 17 to 37 s each on one H200.", "r²SCAN+rVV10 relaxation of the solid metal in our DFT code (2 atoms): 10 s on 8 vCPUs (AMD EPYC)."]}